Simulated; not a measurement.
{"formula": "SmS", "space_group": "Fm-3m", "property": "relaxed structure and ground state", "method": {"name": "PBE0", "program": "dft", "in_general": "The crystal is relaxed with density functional theory in a plane-wave PAW code, using PBE0, a hybrid functional with a quarter of exact exchange, with spin. DFT starts from a learned potential's guess (PET-MAD or PET-OMat) where that lies near the starting structure, and from the starting structure too where the guess goes far. A few collinear magnetic orders are tried wherever a moment survives, and the relaxation keeps the starting symmetry unless such an order lowers it. All this is at 0 K, for perfectly ordered crystals, without zero-point energy, spin–orbit coupling, a Hubbard U or long-range dispersion forces. Here r²SCAN relaxes each crystal first and searches its magnetic orders. PBE0 then relaxes it again on a coarser k-mesh, and its energy is corrected to the usual mesh by the change that r²SCAN shows between the two. In HSE06, where we tested it, that leaves an error of about 2 meV per atom in an insulator, and up to 20 in a metal. Where both functionals give a crystal no moments and a gap of over 0.15 eV, and r²SCAN shows that the coarser mesh displaces its structure, that is corrected in the same way.", "caveats": ["Sm's 4f electrons are in the valence, without spin–orbit coupling or multiplets, so its moment is a spin moment alone. The real Sm²⁺ ion has no moment in its ground state, since its orbital moment cancels its spin. So the magnetic order here isn't real, though in our tests with r²SCAN+U it moved the gap by 0.5 eV.", "Its ground states have the 4f electrons of Sm in the valence, without multiplets, so a moment is a spin moment alone. The real Sm²⁺ ion has no moment in its ground state, since its orbital moment cancels its spin. So the magnetic order here isn't real, though in our tests with r²SCAN+U it moved the gap by 0.5 eV."]}, "notes": ["Sm's 4f electrons are in the valence, without spin–orbit coupling or multiplets, so its moment is a spin moment alone. The real Sm²⁺ ion has no moment in its ground state, since its orbital moment cancels its spin. So the magnetic order here isn't real, though in our tests with r²SCAN+U it moved the gap by 0.5 eV."], "caution": "Some of these results are doubtful; see the notes after them.", "structure": {"cell": {"a": 5.985}, "sites": [["Sm", "4a", 0, 0, 0], ["S", "4b", 0.5, 0.5, 0.5]], "relaxed_in": "PBE0", "starting_structure": "a measured one from the Crystallography Open Database", "before_relaxation": {"space_group": "Fm-3m", "cell": {"a": 5.97}, "sites": [["Sm", "4a", 0, 0, 0], ["S", "4b", 0.5, 0.5, 0.5]]}}, "values": {"volume_Å3_per_atom": 26.8, "density_g_per_cm3": 5.65, "band_gap_eV": 0.67, "least_direct_gap_eV": 0.86, "magnetic_order": "ferromagnetic", "net_spin_moment_μB_per_formula_unit": 6.0, "largest_atomic_spin_moment_μB": 5.87}, "measured": ["Measured at an unlisted temperature: a = 5.970 Å (Wyckoff, Crystal Structures, volume 1, 1963; COD 9008719). The relaxed volume is 0.8% larger."], "notes_on_the_results": {"notes": ["Relaxed SmS: space group Fm-3m, 2 atoms in the primitive cell, 26.80 Å³ per atom, 5.65 g/cm³", "Neighbours: Sm has 6 S at 2.99 Å [SmS₆ octahedron]. S has 6 Sm at 2.99 Å.", "DFT ends in this structure both from the starting structure and from a learned potential's guess.", "Elemental Sm couldn't be calculated in PBE0, so there is no formation energy.", "Magnetism: ferromagnetic, with a net moment of 6.00 μB per formula unit (μ₀M = 1.305 T). The pairs that S bridges at over 140° are Sm–S–Sm at 5.99 Å (180°). The moments within atomic spheres, whose radii are about 0.4 of each atom's shortest bond and so grow with it, are Sm 5.87, S −0.05 μB. r²SCAN searched the magnetic orders from 13 collinear starts, and its best with opposed spins was then relaxed in PBE0 too. In PBE0 that lies 7.2 meV per Sm above parallel spins. r²SCAN ranked the orders without a gap, which changes the couplings, so an order that wasn't tried in PBE0 may lie lower. In r²SCAN itself, the best order with opposed spins lies 37 meV per Sm above parallel spins.", "The d or f electrons can settle in several states. Started from orbitals that a U had ordered, they end 7 meV per atom lower than from the usual start, before PBE0 moves any atom, and that state is given. The U itself isn't in the result.", "This state strains the crystal by up to 0.3%, which is averaged out in the structure above.", "PBE0 began from r²SCAN's result, and ran on a coarser k-mesh. r²SCAN makes this crystal a metal, unlike PBE0, so it can't correct the energy for that mesh, which may leave it off by a few meV per atom.", "r²SCAN had relaxed the crystal to 24.93 Å³ per atom.", "Band gap (PBE0): 0.67 eV, indirect, from Γ to X. Both edges belong to the majority spin. The least direct gap within one spin is 0.86 eV, at X. On this structure r²SCAN has no gap."]}, "run_times": {"this_calculation": ["The learned potential PET-OMat, first guess at the structure, which DFT may not use (2 atoms): 8 s on 4 vCPUs (AMD EPYC).", "r²SCAN single point, 20 runs (spin-polarised): from 3 s (2 atoms, 6×6×6 k-mesh) to 96 s (8 atoms, 432 k-points, light settings) on 4 vCPUs, summing to 7.7 min.", "r²SCAN single point (4 atoms, 2,048 k-points, spin-polarised): 14 s on 16 vCPUs (AMD EPYC).", "r²SCAN relaxation, 3 runs (2 atoms, spin-polarised): from 16 s (9×9×9 k-mesh, 4 steps) to 1.7 min (13×13×13 k-mesh, 7 steps) on 4 vCPUs (Intel Xeon), summing to 3.2 min.", "r²SCAN relaxation (4 atoms, 2,048 k-points, spin-polarised, 4 steps): 76 s on 16 vCPUs (Intel Xeon).", "r²SCAN+U single point, 12 runs (spin-polarised): from 3 s (2 atoms, 5×5×5 k-mesh, light settings) to 94 s (4 atoms, 2,048 k-points) on 4 vCPUs (Intel Xeon), summing to 6.5 min.", "r²SCAN+U single point (8 atoms, 1,024 k-points, spin-polarised): 77 s on 16 vCPUs (Intel Xeon).", "r²SCAN+U search for the lowest filling of the orbitals, 2 runs (2 atoms, 4×4×4 k-mesh, spin-polarised, light settings): 6 to 10 s each on 4 vCPUs (Intel Xeon).", "PBE0 single point, 6 runs (spin-polarised): from 28 s (2 atoms, 7×7×7 k-mesh) to 17 min (4 atoms, 500 k-points) on 16 vCPUs, summing to 30 min.", "PBEsol+U single point, 8 runs (spin-polarised): from 2 s (2 atoms, 50 k-points) to 13 s (4 atoms, 36 k-points) on 4 vCPUs, summing to 44 s.", "PBEsol+U search for the lowest filling of the orbitals, 3 runs (spin-polarised, light settings): from 7 s (2 atoms, 50 k-points) to 55 s (4 atoms, 36 k-points) on 4 vCPUs, summing to 74 s.", "PBE0 relaxation, 2 runs (spin-polarised, 5 steps): 4.7 min (2 atoms, 10×10×10 k-mesh) and 13 min (4 atoms, 500 k-points) on 16 vCPUs.", "r²SCAN single point with band energies (2 atoms, 16×16×16 k-mesh, bands at 417 k-points, spin-polarised): 69 s on 4 vCPUs (AMD EPYC).", "PBE0 single point with band energies, 3 runs (2 atoms, 7×7×7 k-mesh, spin-polarised): from 29 s to 72 s (both of those: bands at 1 k-point) on 16 vCPUs, summing to 2.5 min.", "Together these used 15 vCPU-hours."]}}